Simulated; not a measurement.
{"step": "SiH2CH3* → SiHCH3* + H*", "face": "Mo(110)", "about": "Part of a network of reactions for the thermal atomic layer deposition of Mo on itself. The slab was cut from the crystal at rev-vdW-DF2's lattice (a = 3.149 Å), and is 6.7 Å thick, with its lowest 50% of atoms held. In rev-vdW-DF2's tests of this slab with Cl, CO and an adatom, a finer k-mesh than the energies' moved an energy of adsorption by up to 0.03 eV (1.5%), a wider cell (where the site was the same) by 0.02 eV (0.8%), and more held layers by 0.02 eV (0.9%), where the percentages are of those energies' mean size. ", "method": "Plane-wave PAW DFT in our DFT code. rev-vdW-DF2 made the structures and vibrations, from starts that learned potentials proposed, and r²SCAN+rVV10, optB88-vdW and RPBE are single points on those structures. optB88-vdW is close kin to rev-vdW-DF2, so their agreement shows little, and RPBE has no dispersion, so it binds large fragments too weakly. A star marks what is adsorbed. Each fragment is alone in its cell on a clean face, where a film that grows is crowded and rough. Energies are electronic, with no zero-point energy unless they say so. The slab is Mo64, with its lowest 32 atoms held, in a cell of 1.12 nm² by 25 Å, with a dipole correction. Its k-mesh is 2×2 shifted for structures and 3×3 for energies, which are extrapolated from a Gaussian smearing of 0.2 eV. Each energy had a search for lower electronic states. rev-vdW-DF2's also tested for a magnet, and the other methods have spin only where it found one. Wavenumbers are with the slab held still, so by the reduced mass the stretch of a bond to one of its atoms is too low, by up to about half where that atom is much the lighter. Reactants and products are each at their lowest found, and apart, from runs that aren't among those timed here. Atoms count as bonded within 1.22 times the sum of their covalent radii plus 0.1 Å, and hollows of different stacking aren't told apart.", "search": "The learned potential PET-MAD began 18 scans and 40 guesses with the bonds half made, and refined the lowest, which it also tried at 24 other places. Another learned potential climbed from 32 copies of the lowest tops. DFT tried 2 of the lowest paths, and a lower one may exist. Moves between sites and conformers are taken to be faster than the step. One calculator jumped between all these structures, which is the likely cause of any warning on its trajectory's energy.", "known_errors": ["Against 15 barriers of small molecules on Ru, Rh, Ir and NiAl, derived from measurements (three are those of functionals that match molecular beams, one of them RPBE), the mean absolute error was 0.41 eV (46% of the mean size) in rev-vdW-DF2, 0.50 (55%) in r²SCAN+rVV10, 0.35 (39%) in optB88-vdW and 0.16 (18%) in RPBE. On average rev-vdW-DF2 put the 7 from the gas 0.56 eV (77%) too low, the 5 splittings on the surface 0.29 eV (31%) too low and the 3 recombinations 0.28 eV (22%) too high. In rev-vdW-DF2, 29 differences between them of over 0.2 eV (0.87 on average) were 58% off, and 86% had the right sign. So rev-vdW-DF2 missed our pass mark (0.2 eV and 25%, with differences under 50% off and 85% right in sign). RPBE met it. Trends between faces are barely tested. No measured case had a halogen, a precursor or a large ligand, or was on Mo or a silicide.", "A random 162 steps were searched again on PET-MAD alone, about three times as hard and from another seed. In rev-vdW-DF2 its top was over 0.1 eV lower (about 14% of a typical barrier) in 24, and that much higher in 11. Only 10 of the lower ones were converged saddles that lead to the products, and those were at most 0.5 eV lower.", "As a test of the program alone, VASP made r²SCAN+rVV10 single points on the same structures for 1099 steps of smaller fragments without spin. Its barriers differed from our DFT code's by a mean 0.004 eV (0.6% of their mean size), and by at most 0.03."], "outcome": "The top is a saddle that was converged on DFT's forces, with a negative curvature along its mode. DFT relaxations from its two sides gave the structures before and after it. Those could stop at 0.05 eV/Å, so either may be a shelf and no true minimum.", "top_above_the_reactants_eV": {"rev-vdW-DF2": 0.07, "r²SCAN+rVV10": 0.06, "optB88-vdW": 0.08, "RPBE": 0.07, "range": "0.02 eV, of values near zero (0.02 eV without RPBE)"}, "reaction_energy_eV": {"rev-vdW-DF2": -0.38, "r²SCAN+rVV10": -0.43, "optB88-vdW": -0.37, "RPBE": -0.37, "range": "0.06 eV, 15% of their mean size (0.06 eV without RPBE)", "signs": "agree"}, "rates": {"about": "By transition-state theory, at kT/h over the highest in free energy of the top and the two sides, with no tunnelling, diffusion or count of equivalent paths. Where two fragments meet, a constant is per site, and is to be multiplied by both coverages. The adsorbate's atoms vibrate harmonically on a rigid slab, with imaginary modes and those under 50 cm⁻¹ raised to that, which understates the entropy of what is loosely bound.", "°C": [200, 300, 400], "forward": {"rev-vdW-DF2_zero_point_change_to_the_top_eV": -0.05, "rev-vdW-DF2_prefactor_over_the_top_at_300_°C_per_s": "2.2e+13", "log10_rate_constant_per_s": {"rev-vdW-DF2": [13.0, 13.1, 13.1], "r²SCAN+rVV10": [13.0, 13.1, 13.1], "optB88-vdW": [12.9, 13.0, 13.1], "RPBE": [13.0, 13.1, 13.1], "range": [0.1, 0.1, 0.0], "range_without_RPBE": [0.1, 0.1, 0.0]}}, "backward": {"rev-vdW-DF2_zero_point_change_to_the_top_eV": -0.04, "rev-vdW-DF2_prefactor_over_the_top_at_300_°C_per_s": "1.3e+13", "log10_rate_constant_per_s": {"rev-vdW-DF2": [8.6, 9.4, 10.0], "r²SCAN+rVV10": [8.1, 9.0, 9.7], "optB88-vdW": [8.6, 9.5, 10.1], "RPBE": [8.8, 9.6, 10.1], "range": [0.7, 0.6, 0.4], "range_without_RPBE": [0.5, 0.5, 0.4]}}}, "in_rev-vdW-DF2": {"apart": {"SiH2CH3*": "Si to 3 Mo; H to 1 Mo (×2)", "SiHCH3*": "Si to 4 Mo; H to 1 Mo", "H*": "H to 3 Mo"}, "along_the_path": {"before": {"eV_against_the_top_on_the_structures_mesh": -0.05, "parting_Si5–H7_Å": 1.72, "bonded": "Si to 3 Mo; H to 1 Mo (×2)"}, "top": {"eV_against_the_top_on_the_structures_mesh": 0.0, "parting_Si5–H7_Å": 1.91, "bonded": "Si to 4 Mo; H to 1 Mo (×2)"}, "after": {"eV_against_the_top_on_the_structures_mesh": -0.48, "parting_Si5–H7_Å": 3.34, "bonded": "Si to 4 Mo; H to 1 Mo; H to 3 Mo"}}, "at_the_top": {"bonds_to_the_slab_Å": {"Si5–Mo(s)": [2.45, 2.48, 2.85, 3.02], "H6–Mo(s)": [1.81], "H7–Mo(s)": [1.79]}, "own_bonds_Å": {"C1–H2": 1.1, "C1–H3": 1.1, "C1–H4": 1.1, "C1–Si5": 1.88, "Si5–H6": 1.77}, "bader_charge_e": -0.56, "bader_charges_e": {"C1": -0.71, "H2": 0.03, "H3": 0.03, "H4": 0.03, "Si5": 0.94, "H6": -0.49, "H7": -0.39}, "work_function_eV": {"clean": 4.84, "with_it": 4.45}, "d_band_centre_of_the_bonded_atoms_when_clean_eV": -0.21, "largest_move_of_a_slab_atom_Å": 0.08, "wavenumbers_cm-1": "242i 41 57 122 140 245 269 288 482 708 741 774 876 1228 1398 1400 1577 1646 2950 3026 3041", "structure_Å": "C1 0.00 0.00 3.79; H2 0.93 0.43 4.17; H3 -0.85 0.58 4.19; H4 -0.09 -1.04 4.13; Si5 -0.03 0.06 1.91; H6 0.62 1.71 1.84; H7 -0.87 -1.65 1.77; Mo(s) -1.05 -1.18 0.06; Mo(s) -1.96 1.42 0.04; Mo(s) 1.75 -1.14 0.03; Mo(s) 0.82 1.46 0.05"}}, "run_times": ["a search for a fragment's poses with the learned potential PET-MAD (71 atoms): 267 s on 16 vCPUs (Intel Xeon).", "a search for a step's saddles with the learned potential PET-MAD (71 atoms): 481 s on 16 vCPUs (Intel Xeon).", "rev-vdW-DF2 search for a saddle and its ends in our DFT code, with the learned potential PET-MAD choosing the steps, 2 runs (71 atoms): 496 to 506 s each on 16 vCPUs (AMD EPYC, Intel Xeon).", "rev-vdW-DF2 relaxation of a slab in our DFT code (64 atoms): 29 s on 16 vCPUs (AMD EPYC).", "rev-vdW-DF2 single point on a slab in our DFT code, with a search for lower electronic states, 3 runs (64 to 71 atoms): 20 to 1,323 s each on 16 vCPUs (AMD EPYC, Intel Xeon).", "r²SCAN+rVV10 single point on a slab in our DFT code, with a search for lower electronic states, 2 runs (64 to 71 atoms): 166 to 441 s each on 16 vCPUs (AMD EPYC, Intel Xeon).", "optB88-vdW single point on a slab in our DFT code, with a search for lower electronic states, 2 runs (64 to 71 atoms): 41 to 170 s each on 16 vCPUs (AMD EPYC, Intel Xeon).", "RPBE single point on a slab in our DFT code, with a search for lower electronic states, 2 runs (64 to 71 atoms): 45 to 78 s each on 16 vCPUs (AMD EPYC, Intel Xeon).", "searches for saddles and their ends with a learned potential, and not DFT (71 atoms): 23 s on one shared H100.", "rev-vdW-DF2 force constants of an adsorbate by finite differences in our DFT code, 2 runs (71 atoms): 213 to 534 s each on 16 vCPUs (AMD EPYC, Intel Xeon)."]}